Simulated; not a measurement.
{"formula": "LaRuGe2", "space_group": "Pnma", "property": "plasma frequency and Fermi velocity", "method": {"name": "r²SCAN", "program": "The DFT code and BoltzTraP2 26.3.1", "known_error": "In our tests on 28 metals, its plasma frequencies missed the measured ones by 13% in the median and were mostly too high, most of all in the magnets Fe and FeSn, at 1.7 and 2.6 times the measured."}, "notes": ["BoltzTraP2 interpolated the bands from 750 irreducible k-points. The sums over the Fermi surface are at 300 K, without spin–orbit coupling. The plasma frequency is Drude's, unscreened. All electrons are taken to have one mean free path λ, which isn't calculated. Correlations that make electrons heavier are left out."], "caution": "The crystal's structure or ground state is in some doubt; see the notes after the results.", "values": {"plasma_frequency_eV": 2.33, "rms_fermi_velocity_1e5_m_per_s": 3.05, "resistivity_times_mean_free_path_1e-16_ohm_m2": 28.7, "lowest_plasma_frequency_eV": 1.52, "highest_plasma_frequency_eV": 2.84, "resistivity_times_mean_free_path_along_best_axis_1e-16_ohm_m2": 20.0, "resistivity_times_mean_free_path_along_worst_axis_1e-16_ohm_m2": 60.6}, "structure": {"cell": {"a": 7.207, "b": 4.339, "c": 10.514}, "sites": [["La", "4c", 0.1679, 0.25, 0.125], ["Ru", "4c", 0.4885, 0.25, 0.8897], ["Ge", "4c", 0.1398, 0.25, 0.8181], ["Ge", "4c", 0.1748, 0.25, 0.4201]], "relaxed_in": "r²SCAN", "starting_structure": "a calculated one from the Alexandria database"}, "ground_state": {"method": "r²SCAN", "program": "dft", "energy_above_hull_meV_per_atom": 39, "magnetic_order": "none"}, "notes_on_the_results": {"notes": ["The plasma frequency is 2.84 eV along a, 2.45 along b and 1.52 along c, with a root mean square of 2.33. On their own k-mesh, these sums have 0.46 states per eV and atom at the Fermi level.", "The resistivity times λ is 20.0 × 10⁻¹⁶ Ω m² along a, 26.5 along b and 60.6 along c, with a harmonic mean of 28.7.", "The remaining notes are on the crystal's structure and ground state.", "Another structure of this formula, one built by analogy with a form of LaRuSi₂, in space group P2_1/m, lies 35 meV per atom below the crystal."]}, "run_times": {"this_property": ["r²SCAN single point with band energies, 7 runs (16 atoms, 144 k-points): from 17 s (bands at 126 k-points) to 2.2 min (bands at 320 k-points) on 16 vCPUs, summing to 5.8 min.", "BoltzTraP2, band interpolation and Boltzmann transport, 4 runs (16 atoms, 6 bands): from 2 s (54 irreducible k-points) to 4 s (750 irreducible k-points) on 4 vCPUs (AMD EPYC), summing to 10 s.", "Together these used 93 vCPU-minutes."]}}